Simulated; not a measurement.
{"formula": "Pd7SnSi2", "space_group": "I4/mmm", "property": "Mössbauer parameters", "of": {"nucleus": "119Sn"}, "method": {"name": "r²SCAN", "program": "dft", "known_error": "In our tests its isomer shifts missed 27 measured ones by 0.12 mm/s on average, and its splittings were typically a quarter off, and too large for tin(II)."}, "notes": ["The parameters are for atoms at rest. Velocities are for the γ ray of 23.87 keV. The splitting has the sign of eQVzz, for the excited level's tabulated quadrupole moment Q of −132 mb (Stone, IAEA, INDC(NDS)-0833, 2021).", "The isomer shift is against CaSnO₃ or SnO₂, from the density at the nucleus by a straight line that is fitted to the measured shifts of 27 sites. How well it ranks similar crystals hasn't been tested.", "Spin–orbit coupling is left out, which can move the gradients at and beside Sn. In our tests it moved some heavy elements' by next to nothing, and Bi's in Bi₂Se₃ by over half."], "values": {"sites": {"Sn": {"isomer_shift_mm_per_s": 1.58, "quadrupole_splitting_mm_per_s": 0.07, "Vzz_1e21_V_per_m2": -0.86, "asymmetry": 0, "Vzz_axis": "along c"}}}, "structure": {"cell": {"a": 3.975, "c": 19.686}, "sites": [["Pd", "2a", 0, 0, 0], ["Pd", "4d", 0, 0.5, 0.25], ["Pd", "8g", 0, 0.5, 0.105], ["Sn", "2b", 0, 0, 0.5], ["Si", "4e", 0, 0, 0.1747]], "relaxed_in": "r²SCAN", "starting_structure": "a calculated one from the Alexandria database"}, "ground_state": {"method": "r²SCAN", "program": "dft", "energy_above_hull_meV_per_atom": 17, "magnetic_order": "none"}, "notes_on_the_results": {"notes": ["By Löwdin's projections, Sn's valence shell holds 1.40 s and 2.66 p electrons, of which the p orbital along the axis of Vzz holds 0.93 electrons, and the two across it 0.87 each on average. These counts move charge from anions to cations, so they compare only between sites with like neighbours, and to about 0.03 electron. In our tests an imbalance of under 0.2 electron followed the gradient poorly. In a few test crystals an s electron was worth about +3.6 mm/s of shift, and a p electron −0.4."]}, "run_times": {"this_property": ["r²SCAN single point with electric field gradients, 2 runs (10 atoms): 7 s (1,600 k-points) and 16 s (2,700 k-points) on 16 vCPUs (AMD EPYC).", "r²SCAN single point (10 atoms, 675 k-points): 25 s on 4 vCPUs (AMD EPYC).", "Together these used 7.8 vCPU-minutes."]}}